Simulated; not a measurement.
{"formula": "Mg3CdTe4", "space_group": "P-43m", "property": "a dopant's or impurity's charge states, levels and formation energy", "of": {"defect": "Ge on Te's site"}, "series": ["Guests on Te's site in Mg3CdTe4 (P-43m)", "Ge on Te's site in different crystals"], "results": {"r²SCAN+rVV10": {"method": {"name": "r²SCAN+rVV10 supercell at one k-point, searched from several starting structures in PBEsol, corrected for its size, and set against HSE06's band edges, with the energies of the states that are stable or nearly so from a larger supercell of 96 atoms", "program": "VASP 6.6.1 for the supercells and the alignment of the band edges, and our DFT code for the host's permittivities, gap in HSE06 and competing phases, with our own scripts for the search, the relaxations and the size correction", "known_error": "As it's run here, against 16 measured levels of s and p elements on a site (12 in Si or Ge), this method was 0.09 eV off on average, or 7% of the gap (34% at worst), where guessing mid-gap is 31% off. That passed our mark. It gave no value for 2 more. The tests of the method as it's run here weren't blind: the calculation, and our rules for which values count, were refined after results on those cases had been seen, though nothing was fitted to them. Formation energies were checked only for 8 interstitial 3d metals in Si, and were 0.43 eV (16%) from measured ones on average, and mostly too low.", "formation_energies": "They are VASP's, all raised by 0.01 eV, which is our DFT code's difference from it on single points at a charge of 0, each with its own elements. That is because VASP's PAW files here are lighter."}, "values": {"host_band_gap_in_HSE06_eV": 2.75, "stable_charges": [4, 2, 1, 0, -1, -2], "further_charges_may_be_stable": true, "transition_levels": [{"charges": "+4/+2", "above_valence_band_eV": 0.26, "below_conduction_band_eV": 2.49}, {"charges": "+2/+1", "above_valence_band_eV": 0.71, "below_conduction_band_eV": 2.04}, {"charges": "+1/0", "above_valence_band_eV": 0.73, "below_conduction_band_eV": 2.03}, {"charges": "0/-1", "above_valence_band_eV": 1.47, "below_conduction_band_eV": 1.28}, {"charges": "-1/-2", "above_valence_band_eV": 2.25, "below_conduction_band_eV": 0.51}], "formation_energy_with_fermi_level_at_valence_band_top_eV": {"+4": 0.8, "+3": 1.21, "+2": 1.32, "+1": 2.03, "0": 2.76, "-1": 4.23, "-2": 6.48}, "formation_energy_with_fermi_level_in_mid_gap_eV": 2.76, "growth_for_these_energies": {"favours_the_defect": "most", "chemical_potentials_from_elements_at_0_K_eV": {"Ge": 0.0, "Te": -1.03}, "in_equilibrium_with": ["elemental Cd", "elemental Ge", "solid CdTe from the Materials Project"]}, "unpaired_electrons": {"+4": 0, "+2": 0, "+1": 3, "0": 2, "-1": 1, "-2": 0}, "capture_of_a_carrier": {"charge_before": -1, "captures": "hole", "zero_phonon_line_eV": 1.47, "relaxation_energy_eV": 0.45, "mean_phonon_energy_meV": 23, "huang_rhys_factor": 19.6, "classical_barrier_to_nonradiative_capture_eV": 0.58, "emission_peak_if_radiative_eV": 1.02, "emission_width_at_300_K_eV": 0.37}}, "bader_charges": {"method": "Bader's partition of r²SCAN+rVV10's density in our DFT code, on VASP's structures and spins, in units of e. They are usually much smaller than formal charges.", "by_the_cell's_charge": {"+4": {"guest": 0.38, "atom_that_it_replaces": -1.36, "nearest_neighbours": [{"element": "Te", "count": 3, "mean_charge": -1.16, "in_the_perfect_crystal": -1.36}]}, "+2": {"guest": 0.06, "atom_that_it_replaces": -1.36, "nearest_neighbours": [{"element": "Mg", "count": 1, "mean_charge": 1.6, "in_the_perfect_crystal": 1.6}, {"element": "Cd", "count": 1, "mean_charge": 0.3, "in_the_perfect_crystal": 0.62}, {"element": "Te", "count": 2, "mean_charge": -1.21, "in_the_perfect_crystal": -1.36}]}, "+1": {"guest": -0.76, "atom_that_it_replaces": -1.36, "nearest_neighbours": [{"element": "Mg", "count": 3, "mean_charge": 1.58, "in_the_perfect_crystal": 1.6}, {"element": "Cd", "count": 1, "mean_charge": 0.55, "in_the_perfect_crystal": 0.62}]}, "0": {"guest": -1.15, "atom_that_it_replaces": -1.36, "nearest_neighbours": [{"element": "Mg", "count": 3, "mean_charge": 1.57, "in_the_perfect_crystal": 1.6}, {"element": "Cd", "count": 1, "mean_charge": 0.49, "in_the_perfect_crystal": 0.62}]}, "−1": {"guest": -1.58, "atom_that_it_replaces": -1.36, "nearest_neighbours": [{"element": "Mg", "count": 3, "mean_charge": 1.56, "in_the_perfect_crystal": 1.6}, {"element": "Cd", "count": 1, "mean_charge": 0.44, "in_the_perfect_crystal": 0.62}]}, "−2": {"guest": -1.94, "atom_that_it_replaces": -1.36, "nearest_neighbours": [{"element": "Mg", "count": 3, "mean_charge": 1.55, "in_the_perfect_crystal": 1.6}, {"element": "Cd", "count": 1, "mean_charge": 0.34, "in_the_perfect_crystal": 0.62}]}}}, "second_code": {"method": "Our DFT code repeated the stable states in r²SCAN+rVV10 as single points on VASP's structures and spins, with its own PAW files and its own energies of the elements. It then searched each for a lower electronic state, with the spin free and the atoms held. The structures, the band edges, any change in a larger supercell and any hydrogen-like estimate are taken from the first calculation, so those aren't checked.", "levels_above_valence_band": {"(+4/+2)": {"VASP_eV": 0.26, "dft_eV": 0.29, "difference_as_percent_of_the_gap": 1.1}, "(+2/+1)": {"VASP_eV": 0.71, "dft_eV": 0.75, "difference_as_percent_of_the_gap": 1.2}, "(+1/0)": {"VASP_eV": 0.73, "dft_eV": 0.73, "difference_as_percent_of_the_gap": 0.3}, "(0/−1)": {"VASP_eV": 1.47, "dft_eV": 1.48, "difference_as_percent_of_the_gap": 0.3}, "(−1/−2)": {"VASP_eV": 2.25, "dft_eV": 2.25, "difference_as_percent_of_the_gap": 0.2}}, "formation_energy_from_the_elements_in_mid_gap": {"VASP_eV": 3.78, "dft_eV": 3.79, "difference_as_percent": 0.3}, "search_by_charge": {"+4": "It found no state more than 0.05 eV lower.", "+2": "It found no state more than 0.05 eV lower.", "+1": "It found no state more than 0.05 eV lower.", "0": "It found no state more than 0.05 eV lower.", "−1": "It found no state more than 0.05 eV lower.", "−2": "It found no state more than 0.05 eV lower."}}, "g0w0": {"method": "Our DFT code ran G₀W₀ from r²SCAN, without spin–orbit coupling, on the host's own cell, with a k-mesh of 3×3×3, and on the defect's closed shells, with the supercell's 48 sites and one k-point. A closed shell's quasiparticle gives the level with the atoms held, and our own code corrects that for the cell's size, taking its charge as a point. VASP's energy of the relaxation that follows is added where an electron leaves, and subtracted where one arrives. A level that takes several electrons at once is the mean of its steps. These levels weren't converged in the cell's size or checked against measurements, and a d or f level can depend strongly on the functional from which G₀W₀ starts.", "host's_gap_eV": 3.29, "levels": {"(+4/+2)": {"r²SCAN+rVV10's_level_as_percent_of_HSE06's_gap": 9, "G₀W₀'s_level_above_its_valence_band_eV": 0.49, "as_percent_of_its_gap": 15, "steps": [{"from_charge": 4, "to_charge": 3, "G₀W₀'s_level_with_the_atoms_held_eV": 1.15, "r²SCAN+rVV10's_relaxation_energy_eV": 0.36}, {"from_charge": 2, "to_charge": 3, "G₀W₀'s_level_with_the_atoms_held_eV": -0.44, "r²SCAN+rVV10's_relaxation_energy_eV": 0.47, "change_in_a_larger_supercell_eV": 0.15}]}, "(−1/−2)": {"r²SCAN+rVV10's_level_as_percent_of_HSE06's_gap": 82, "G₀W₀'s_level_above_its_valence_band_eV": 2.67, "as_percent_of_its_gap": 81, "steps": [{"from_charge": -2, "to_charge": -1, "G₀W₀'s_level_with_the_atoms_held_eV": 2.28, "r²SCAN+rVV10's_relaxation_energy_eV": 0.4, "change_in_a_larger_supercell_eV": -0.01}]}}}}, "HSE06": {"method": {"name": "HSE06 supercell at one k-point, with the atoms relaxed from where r²SCAN+rVV10 left them after a search in PBEsol, and corrected for its size, with r²SCAN+rVV10's changes of energy in a larger supercell of 96 atoms", "program": "Our DFT code, after the semilocal runs in VASP 6.6.1, with our own scripts for the search, the relaxations and the size correction", "known_error": "As it's run here, against 18 measured levels of s and p elements on a site (13 in Si or Ge), this method was 0.08 eV off on average, or 9% of the gap (36% at worst), and mostly too high, where guessing mid-gap is 32% off. That passed our mark. The tests of the method as it's run here weren't blind: the calculation, and our rules for which values count, were refined after results on those cases had been seen, though nothing was fitted to them."}, "values": {"host_band_gap_eV": 2.75, "stable_charges": [4, 2, 0, -1, -2], "further_charges_may_be_stable": true, "transition_levels": [{"charges": "+4/+2", "above_valence_band_eV": 0.33, "below_conduction_band_eV": 2.42}, {"charges": "+2/0", "above_valence_band_eV": 0.83, "below_conduction_band_eV": 1.93}, {"charges": "0/-1", "above_valence_band_eV": 1.47, "below_conduction_band_eV": 1.29}, {"charges": "-1/-2", "above_valence_band_eV": 2.21, "below_conduction_band_eV": 0.54}], "capture_of_a_carrier": {"charge_before": -1, "captures": "hole", "zero_phonon_line_eV": 1.47, "relaxation_energy_eV": 0.51, "mean_phonon_energy_meV": 24, "huang_rhys_factor": 21.2, "classical_barrier_to_nonradiative_capture_eV": 0.45, "emission_peak_if_radiative_eV": 0.96, "emission_width_at_300_K_eV": 0.4}}}, "DD-RSH-CAM": {"method": {"name": "DD-RSH-CAM supercell at one k-point, with the atoms relaxed from where r²SCAN+rVV10 left them after a search in PBEsol, and corrected for its size, with r²SCAN+rVV10's changes of energy in a larger supercell of 96 atoms", "program": "Our DFT code, after the semilocal runs in VASP 6.6.1, with our own scripts for the search, the relaxations and the size correction", "known_error": "As it's run here, against 16 measured levels of s and p elements on a site (13 in Si or Ge), this method was 0.10 eV off on average, or 10% of the gap (42% at worst), and mostly too high, where guessing mid-gap is 31% off. That passed our mark. It gave no value for 2 more. The tests of the method as it's run here weren't blind: the calculation, and our rules for which values count, were refined after results on those cases had been seen, though nothing was fitted to them."}, "values": {"host_band_gap_eV": 3.36, "stable_charges": [4, 2, 1, 0, -1, -2], "further_charges_may_be_stable": true, "transition_levels": [{"charges": "+4/+2", "above_valence_band_eV": 0.64, "below_conduction_band_eV": 2.71}, {"charges": "+2/+1", "above_valence_band_eV": 1.1, "below_conduction_band_eV": 2.25}, {"charges": "+1/0", "above_valence_band_eV": 1.12, "below_conduction_band_eV": 2.23}, {"charges": "0/-1", "above_valence_band_eV": 1.8, "below_conduction_band_eV": 1.55}, {"charges": "-1/-2", "above_valence_band_eV": 2.56, "below_conduction_band_eV": 0.8}], "capture_of_a_carrier": {"charge_before": -1, "captures": "hole", "zero_phonon_line_eV": 1.8, "relaxation_energy_eV": 0.51, "mean_phonon_energy_meV": 24, "huang_rhys_factor": 21.1, "classical_barrier_to_nonradiative_capture_eV": 0.81, "emission_peak_if_radiative_eV": 1.29, "emission_width_at_300_K_eV": 0.4}}}}, "agreement": "The functionals r²SCAN+rVV10, HSE06 and DD-RSH-CAM agree that this defect can turn positive (a donor level) or negative (an acceptor level), but not on its charges: in r²SCAN+rVV10 and DD-RSH-CAM it is stable at a charge of +4, +2, +1, 0, −1 and −2; in HSE06 at +4, +2, 0, −1 and −2. A level counts here however deep it is, and needn't dope the crystal. Further charges may be stable in each. Of the levels that can be compared, (+4/+2) differs most: r²SCAN+rVV10, HSE06 and DD-RSH-CAM put it 9%, 12% and 19% of the way up their gaps, and differ by 10% of the gap. These results aren't independent: the hybrids start from r²SCAN+rVV10's structures and spins, or from each other's, and try no other charge, and r²SCAN+rVV10 takes HSE06's band edges.", "formation_energy_from_the_elements_in_mid_gap": {"about": "The guest comes from its element at 0 K, and any atom that it replaces returns to its own, so no compound limits their chemical potentials. The Fermi level is in the middle of HSE06's gap, and each method has its own lowest charge there. The elements have r²SCAN's structures and magnetic orders in each method, but for weak moments and moves worth under 0.05 eV, and any change that r²SCAN found in a larger supercell is added in each. Unless it's noted otherwise, the r²SCAN and rev-vdW-DF2 values are VASP's, shifted by our DFT code's difference from it on single points in r²SCAN. The HSE06 value comes from the same code and supercells as its levels, with no dispersion forces. The rev-vdW-DF2 value comes from single points in VASP on r²SCAN's structures and spins, at each charge within 0.5 eV of the lowest in r²SCAN. HSE06's and rev-vdW-DF2's formation energies haven't been checked against measurements.", "r²SCAN+rVV10": {"program": "VASP, shifted towards our DFT code", "charge": 0, "energy_eV": 3.79}, "HSE06": {"program": "our DFT code", "charge": 0, "energy_eV": 3.87, "by_charge_with_fermi_level_at_valence_band_top_eV": {"+4": 1.56, "+2": 2.22, "0": 3.87, "−1": 5.34, "−2": 7.55}}, "rev-vdW-DF2": {"program": "VASP, shifted towards our DFT code", "charge": 0, "energy_eV": 3.43}, "agreement": {"on_the_sign": "they agree", "spread_eV": 0.44, "spread_as_percent_of_the_mean_size": 12}}, "explaining_quantities": {"about": "These are for the first supercell, and the charges that came out stable, except those whose energy is only an estimate. Each functional relaxes from the last one's structure, and stops once it's predicted to gain under 8 meV more (16 in r²SCAN, after its first step), so distances may be a few hundredths of an Å off its own minimum, or still the last one's. One k-point can split bonds that should be equal, by as much as 6% for a soft centre in a narrow gap, and so a splitting of that size doesn't show a real distortion. A guest's move off its site may be false too. Orbitals are Kohn–Sham ones at the supercell's one k-point, which misses the band edges, and count from that functional's own valence-band top with no correction for the cell's charge, so they aren't transition levels. The nearest atoms needn't all be bonded.", "host_band_edges_on_r²SCAN+rVV10's_structure_with_the_mean_potentials_aligned": {"r²SCAN+rVV10": {"valence_band_top_eV": 0.0, "conduction_band_bottom_eV": 2.4}, "HSE06": {"valence_band_top_eV": -0.29, "conduction_band_bottom_eV": 2.46}}, "host_static_permittivity_in_r²SCAN_principal_values": [7.9, 7.9, 7.9], "r²SCAN+rVV10": {"moments_and_shares": "within VASP's atomic spheres", "nearest_atoms_of_the_replaced_atom_Å": {"Mg": [2.78, 2.79, 2.79], "Cd": [2.83]}, "by_charge": {"+4": {"nearest_atoms_Å": {"Te": [2.82, 2.83, 2.84], "Mg": [3.55]}, "guest_off_its_site_Å": 2.29, "largest_move_of_a_host_atom_Å": 0.82, "the_cell's_moment_μB": 0, "highest_filled_orbital": {"eV": -0.39, "percent_on_the_guest": 0}, "lowest_empty_orbital": {"eV": 1.43, "percent_on_the_guest": 48}}, "+2": {"nearest_atoms_Å": {"Cd": [2.55], "Te": [2.77, 2.8], "Mg": [3.04]}, "guest_off_its_site_Å": 2.3, "largest_move_of_a_host_atom_Å": 1.3, "the_cell's_moment_μB": 0, "highest_filled_orbital": {"eV": 0.11, "percent_on_the_guest": 28}, "lowest_empty_orbital": {"eV": 2.07, "percent_on_the_guest": 36}}, "+1": {"no_atom_moved_in_this_functional": true, "nearest_atoms_Å": {"Cd": [2.84], "Mg": [2.92, 2.93, 2.93]}, "guest_off_its_site_Å": 0.11, "largest_move_of_a_host_atom_Å": 0.12, "the_cell's_moment_μB": 3, "moment_on_the_guest_μB": 0.85, "highest_filled_orbital": {"eV": -0.21, "percent_on_the_guest": 26}, "lowest_empty_orbital": {"eV": 0.89, "percent_on_the_guest": 46}}, "0": {"no_atom_moved_in_this_functional": true, "nearest_atoms_Å": {"Cd": [2.61], "Mg": [2.73, 2.74, 2.82]}, "guest_off_its_site_Å": 0.1, "largest_move_of_a_host_atom_Å": 0.32, "the_cell's_moment_μB": 2, "moment_on_the_guest_μB": 0.56, "highest_filled_orbital": {"eV": 0.35, "percent_on_the_guest": 41}, "lowest_empty_orbital": {"eV": 1.3, "percent_on_the_guest": 54}}, "-1": {"no_atom_moved_in_this_functional": true, "nearest_atoms_Å": {"Cd": [2.57], "Mg": [2.58, 2.63, 2.64]}, "guest_off_its_site_Å": 0.15, "largest_move_of_a_host_atom_Å": 0.35, "the_cell's_moment_μB": 1, "moment_on_the_guest_μB": 0.28, "highest_filled_orbital": {"eV": 0.84, "percent_on_the_guest": 53}, "lowest_empty_orbital": {"eV": 1.78, "percent_on_the_guest": 55}}, "-2": {"no_atom_moved_in_this_functional": true, "nearest_atoms_Å": {"Mg": [2.52, 2.52, 2.52], "Cd": [2.53]}, "guest_off_its_site_Å": 0.26, "largest_move_of_a_host_atom_Å": 0.56, "the_cell's_moment_μB": 0, "highest_filled_orbital": {"eV": 1.35, "percent_on_the_guest": 54}, "lowest_empty_orbital": {"eV": 3.27, "percent_on_the_guest": 1}}}}, "HSE06": {"moments_and_shares": "Hirshfeld's and Voronoi's, in our DFT code", "nearest_atoms_of_the_replaced_atom_Å": {"Mg": [2.78, 2.79, 2.79], "Cd": [2.83]}, "by_charge": {"+4": {"nearest_atoms_Å": {"Te": [2.76, 2.77, 2.78], "Mg": [3.58]}, "guest_off_its_site_Å": 2.36, "largest_move_of_a_host_atom_Å": 0.83, "the_cell's_moment_μB": 0, "highest_filled_orbital": {"eV": -0.4, "percent_on_the_guest": 2}, "lowest_empty_orbital": {"eV": 1.96, "percent_on_the_guest": 35}}, "+2": {"nearest_atoms_Å": {"Cd": [2.56], "Te": [2.76, 2.78], "Mg": [3.04]}, "guest_off_its_site_Å": 2.31, "largest_move_of_a_host_atom_Å": 1.29, "the_cell's_moment_μB": 0, "highest_filled_orbital": {"eV": 0.17, "percent_on_the_guest": 26}, "lowest_empty_orbital": {"eV": 2.57, "percent_on_the_guest": 23}}, "0": {"nearest_atoms_Å": {"Cd": [2.63], "Mg": [2.74, 2.75, 2.84]}, "guest_off_its_site_Å": 0.1, "largest_move_of_a_host_atom_Å": 0.31, "the_cell's_moment_μB": 2, "moment_on_the_guest_μB": 1.12, "highest_filled_orbital": {"eV": 0.45, "percent_on_the_guest": 38}, "lowest_empty_orbital": {"eV": 1.77, "percent_on_the_guest": 45}}, "-1": {"no_atom_moved_in_this_functional": true, "nearest_atoms_Å": {"Cd": [2.57], "Mg": [2.58, 2.63, 2.64]}, "guest_off_its_site_Å": 0.15, "largest_move_of_a_host_atom_Å": 0.35, "the_cell's_moment_μB": 1, "moment_on_the_guest_μB": 0.55, "highest_filled_orbital": {"eV": 0.84, "percent_on_the_guest": 41}, "lowest_empty_orbital": {"eV": 2.21, "percent_on_the_guest": 44}}, "-2": {"nearest_atoms_Å": {"Mg": [2.52, 2.52, 2.52], "Cd": [2.53]}, "guest_off_its_site_Å": 0.26, "largest_move_of_a_host_atom_Å": 0.56, "the_cell's_moment_μB": 0, "highest_filled_orbital": {"eV": 1.32, "percent_on_the_guest": 41}, "lowest_empty_orbital": {"eV": 3.73, "percent_on_the_guest": 1}}}}, "DD-RSH-CAM": {"moments_and_shares": "Hirshfeld's and Voronoi's, in our DFT code", "nearest_atoms_of_the_replaced_atom_Å": {"Mg": [2.78, 2.78, 2.78], "Cd": [2.84]}, "by_charge": {"+4": {"nearest_atoms_Å": {"Te": [2.76, 2.77, 2.78], "Mg": [3.57]}, "guest_off_its_site_Å": 2.34, "largest_move_of_a_host_atom_Å": 0.83, "the_cell's_moment_μB": 0, "highest_filled_orbital": {"eV": -0.41, "percent_on_the_guest": 2}, "lowest_empty_orbital": {"eV": 2.5, "percent_on_the_guest": 34}}, "+2": {"nearest_atoms_Å": {"Cd": [2.57], "Te": [2.75, 2.78], "Mg": [3.04]}, "guest_off_its_site_Å": 2.32, "largest_move_of_a_host_atom_Å": 1.3, "the_cell's_moment_μB": 0, "highest_filled_orbital": {"eV": 0.25, "percent_on_the_guest": 27}, "lowest_empty_orbital": {"eV": 3.14, "percent_on_the_guest": 22}}, "+1": {"nearest_atoms_Å": {"Cd": [2.91], "Mg": [2.96, 2.96, 2.97]}, "guest_off_its_site_Å": 0.09, "largest_move_of_a_host_atom_Å": 0.16, "the_cell's_moment_μB": 3, "moment_on_the_guest_μB": 1.76, "highest_filled_orbital": {"eV": -0.19, "percent_on_the_guest": 31}, "lowest_empty_orbital": {"eV": 2.02, "percent_on_the_guest": 45}}, "0": {"nearest_atoms_Å": {"Cd": [2.65], "Mg": [2.75, 2.76, 2.84]}, "guest_off_its_site_Å": 0.1, "largest_move_of_a_host_atom_Å": 0.31, "the_cell's_moment_μB": 2, "moment_on_the_guest_μB": 1.13, "highest_filled_orbital": {"eV": 0.53, "percent_on_the_guest": 39}, "lowest_empty_orbital": {"eV": 2.33, "percent_on_the_guest": 45}}, "-1": {"nearest_atoms_Å": {"Mg": [2.58, 2.64, 2.64], "Cd": [2.59]}, "guest_off_its_site_Å": 0.15, "largest_move_of_a_host_atom_Å": 0.34, "the_cell's_moment_μB": 1, "moment_on_the_guest_μB": 0.56, "highest_filled_orbital": {"eV": 0.94, "percent_on_the_guest": 41}, "lowest_empty_orbital": {"eV": 2.76, "percent_on_the_guest": 43}}, "-2": {"nearest_atoms_Å": {"Mg": [2.52, 2.52, 2.52], "Cd": [2.55]}, "guest_off_its_site_Å": 0.25, "largest_move_of_a_host_atom_Å": 0.54, "the_cell's_moment_μB": 0, "highest_filled_orbital": {"eV": 1.41, "percent_on_the_guest": 41}, "lowest_empty_orbital": {"eV": 4.36, "percent_on_the_guest": 1}}}}}, "structure": {"host": {"relaxed_in": "r²SCAN+rVV10", "relaxed_by": "our DFT code", "cell": {"a": 6.458}, "sites": [["Mg", "3c", 0, 0.5, 0.5], ["Cd", "1a", 0, 0, 0], ["Te", "4e", 0.2529, 0.2529, 0.2529]], "starting_structure": "an ordered model of a disordered alloy, made by putting other elements into a structure from the Materials Project or the Crystallography Open Database and relaxing it with the learned potential PET-OMat"}, "defect_in_r²SCAN+rVV10": {"supercell_vectors_Å": [[6.458, -6.458, 6.458], [6.458, -6.458, -6.458], [6.458, 12.917, 0.0]], "the_16_nearest_atoms_from_the_guest_by_charge_Å": {"+4": [["Te", 1.79, 1.82, -1.2], ["Te", -1.24, 1.83, 1.76], ["Te", 1.86, -1.17, 1.8], ["Mg", 0.68, -3.42, 0.68], ["Mg", 0.68, 0.72, -3.49], ["Mg", -3.53, 0.69, 0.68], ["Mg", 0.27, 0.3, 3.65], ["Mg", 0.26, 3.73, 0.27], ["Mg", 3.74, 0.32, 0.26], ["Cd", 3.33, -2.73, -2.75], ["Te", -1.42, -4.57, 1.88], ["Cd", -2.82, 3.38, -2.74], ["Te", 1.87, -4.67, -1.41], ["Te", 1.85, -1.4, -4.69], ["Te", -1.44, 1.93, -4.67], ["Te", -4.71, -1.37, 1.91]], "+2": [["Cd", 1.84, -1.27, -1.22], ["Te", -1.07, -2.51, 0.45], ["Te", -0.99, 0.46, -2.57], ["Mg", 0.07, 2.19, 2.11], ["Mg", -2.76, 2.11, -1.17], ["Mg", -2.85, -1.13, 2.14], ["Te", -1.08, 0.32, 3.74], ["Te", -1.06, 3.83, 0.23], ["Te", -4.33, 0.5, 0.45], ["Mg", 0.47, -4.28, 2.03], ["Mg", 0.56, 2.08, -4.29], ["Mg", 4.12, -1.43, 2.42], ["Te", 2.11, -2.74, 3.66], ["Te", 2.56, -3.05, -3.1], ["Mg", -2.66, -4.2, -1.21], ["Mg", 4.19, 2.53, -1.53]], "+1": [["Cd", -1.65, -1.63, -1.64], ["Mg", -1.64, 1.71, 1.71], ["Mg", 1.74, 1.7, -1.62], ["Mg", 1.73, -1.64, 1.72], ["Te", 0.08, -3.2, -3.19], ["Te", -3.22, -3.19, 0.1], ["Te", -3.21, 0.11, -3.19], ["Te", 0.06, 3.23, -3.18], ["Te", 0.02, -3.18, 3.24], ["Te", 0.11, 3.21, 3.23], ["Te", 3.27, 0.01, -3.19], ["Te", -3.22, 0.05, 3.24], ["Te", -3.21, 3.25, 0.04], ["Te", 3.26, -3.21, 0.04], ["Te", 3.27, 3.22, 0.09], ["Te", 3.26, 0.07, 3.24]], "0": [["Cd", -1.77, -1.36, -1.35], ["Mg", 1.69, 1.59, -1.43], ["Mg", 1.68, -1.44, 1.61], ["Mg", -1.73, 1.56, 1.58], ["Te", -0.12, -3.09, -3.08], ["Te", 0.03, 3.16, -3.09], ["Te", -0.02, -3.08, 3.17], ["Te", -0.02, 3.14, 3.18], ["Te", 3.19, 0.03, -3.19], ["Te", 3.21, -3.2, 0.08], ["Te", 3.24, 3.27, 0.12], ["Te", 3.24, 0.08, 3.31], ["Te", -3.36, 0.1, -3.21], ["Te", -3.36, -3.22, 0.09], ["Te", -3.34, 3.24, 0.07], ["Te", -3.35, 0.07, 3.28]], "-1": [["Cd", -1.4, -1.64, -1.39], ["Mg", -1.54, 1.55, 1.37], ["Mg", 1.7, -1.6, 1.21], ["Mg", 1.73, 1.37, -1.44], ["Te", 0.1, 3.09, 3.1], ["Te", 0.15, 2.98, -3.23], ["Te", -3.17, -0.04, 3.07], ["Te", 0.15, -3.26, 3.0], ["Te", 3.28, -0.14, 3.06], ["Te", -3.14, -0.15, -3.26], ["Te", -3.29, 3.17, -0.09], ["Te", 3.36, 3.14, -0.03], ["Te", 3.27, -0.09, -3.29], ["Te", 0.01, -3.35, -3.3], ["Te", -3.23, -3.42, -0.07], ["Te", 3.35, -3.43, -0.08]], "-2": [["Mg", 1.31, -1.69, 1.33], ["Mg", -1.68, 1.33, 1.32], ["Mg", 1.3, 1.32, -1.71], ["Cd", -1.44, -1.46, -1.49], ["Te", 3.03, 3.04, -0.21], ["Te", 3.05, -0.18, 3.05], ["Te", -0.19, 3.06, 3.05], ["Te", 3.04, -3.41, -0.13], ["Te", -3.43, 3.03, -0.14], ["Te", -3.44, -0.12, 3.04], ["Te", 3.04, -0.11, -3.45], ["Te", -0.12, -3.46, 3.05], ["Te", -0.13, 3.04, -3.47], ["Te", -3.38, -3.38, -0.22], ["Te", -3.37, -0.22, -3.4], ["Te", -0.2, -3.38, -3.41]]}}}, "notes": {"on all the methods": ["Charges from +4 to −2 were calculated, in a supercell of 48 atoms whose images lie 11.2 Å apart. There, at one mean-value k-point, away from Γ, VASP relaxed 100 defect structures with PBEsol, and then, with r²SCAN+rVV10, the best at each charge that the defect held. A relaxation stops, often at its first step in the second functional, once it is predicted to gain under 4 meV more in the first or 8 meV in the second (16 after its first step), and that gain is counted. One that runs out of steps may have up to 50 meV left. The size correction (after Kumagai and Oba) uses a static permittivity of 7.9. Of the structures in PBEsol, 52 began from random distortions, at charges of +4, +3, +2, +1, 0, −1 and −2, and two of these came to no usable end. Where PBEsol left other forms near the best there, the lowest few were relaxed in r²SCAN+rVV10 too. Last, ten in PBEsol began from the best structure of a nearby charge. That stage, with its finds carried to nearby charges, lowered the first supercell's own state by 0.07 eV at +3. Since the first supercell's size can decide between close structures, one more of them, at a charge of +2, was relaxed in r²SCAN+rVV10 in a larger one too. No clearly lower state came of that.", "No charge more positive than +4 was calculated, though it may reach one, so a level may be missing, and the formation energy too high.", "Only the nearest neighbours are listed, so longer bonds may be left out.", "Every value leaves out spin–orbit coupling, which in r²SCAN+rVV10 narrows the host's gap by 0.26 eV (11%).", "The host was relaxed with its symmetry kept. On a coarser k-mesh that both codes took, VASP's gap with the supercell's PAW files differs from our DFT code's in HSE06 by −0.081 eV (−3.0%), and in DD-RSH-CAM by −0.085 eV (−2.5%). The conduction-band bottom is set by our DFT code's gap, so depths below it from VASP's cells would change by as much against VASP's own.", "DD-RSH-CAM's share of exact exchange comes from the electronic permittivity in r²SCAN, and wasn't made self-consistent. Fitted to the screening in the random-phase approximation on r²SCAN's bands, its inverse range is 1.11 Å⁻¹.", "The search can still miss a lower structure. In 91 settled defects of a random sample, twelve further random starting structures at each charge that they held lowered the least energy at some Fermi level by over 0.1 eV in 11, in r²SCAN's first supercell. The median of those falls was 0.4 eV (17% of the gap), and the largest 1.9 eV. Counting unstable charges too, 27 of 424 states fell by over 0.1 eV. This record's values include no such further random structures.", "At a charge of +3, the stage with random starts replaced the search's earlier state, for a gain of under 0.5 eV. That earlier state didn't go on to any larger supercell or hybrid, where it could be the lower. ", "To scale any error here, 0.1 eV is 3.6% of this crystal's gap in HSE06. The tests and other runs of ours that the methods' notes cite mostly used earlier builds of the programs."], "on r²SCAN+rVV10": ["Aligned by the mean electrostatic potential, HSE06's valence-band top lies 0.29 eV below r²SCAN+rVV10's, and its conduction-band bottom 0.06 eV above r²SCAN+rVV10's, whose gap is 2.40 eV with the supercell's settings. Unless it is said below, a deep level stays put while those edges move, so its depth changes by that edge's shift.", "With r²SCAN+rVV10, VASP also relaxed the states that are stable or nearly so in a larger supercell, of 96 atoms whose images lie 15.8 Å apart, and corrected them likewise. That changed their energies by −0.12 eV at +4, −0.12 eV at +3, +0.03 eV at +2, −0.02 eV at +1, −0.01 eV at 0, 0.00 eV at −1 and −0.01 eV at −2. The results include those changes, while the structures and the relaxation that follows a capture are the first cell's. Any other charge takes the change of the nearest one that was repeated. Counting from the valence-band top, the first cell alone gave (+4/+2) at 0.18 eV; (+2/0) at 0.74 eV; (0/−1) at 1.46 eV; (−1/−2) at 2.26 eV.", "The level (+4/+2) takes more than one electron at once (negative U), and there the charge +3 lies 0.15 eV higher.", "At a charge of −2, it has 3 Mg at 2.52 Å and 1 Cd at 2.53 Å, where Te had 3 Mg at 2.79 Å and 1 Cd at 2.83 Å, and lies 0.3 Å off the site. At a charge of −1, with one unpaired electron and 64% of the atoms' spin on one Ge, it has 1 Cd at 2.57 Å and 3 Mg at 2.58 to 2.64 Å, where Te had 3 Mg at 2.79 Å and 1 Cd at 2.83 Å. At a charge of 0, with two unpaired electrons and 63% of the atoms' spin on one Ge, it has 1 Cd at 2.61 Å and 3 Mg at 2.73 to 2.82 Å, where Te had 3 Mg at 2.79 Å and 1 Cd at 2.83 Å. At a charge of +1, with three unpaired electrons and 63% of the atoms' spin on one Ge, it has 1 Cd at 2.84 Å and 3 Mg at 2.93 Å, where Te had 3 Mg at 2.79 Å and 1 Cd at 2.83 Å. At a charge of +2, it has 1 Cd at 2.55 Å, 2 Te at 2.77 to 2.80 Å and 1 Mg at 3.04 Å, where Te had 3 Mg at 2.79 Å and 1 Cd at 2.83 Å (of which 2 Mg are now 4.98 to 5.13 Å away), and lies 2.3 Å off the site, and one Cd atom has moved 1.3 Å off its site.", "These energies put the crystal 1 meV per atom above its competing phases of other formulas, which is within the functional's error, so it is taken as level with them, which narrows the chemical potentials' range or fixes them.", "At a charge of −1 the defect can capture a hole from the valence-band top, which frees 1.47 eV. The atoms then move, by 6.1 amu^½ Å in mass-weighted distance, and give 0.45 eV to phonons, so the emission peaks at 1.02 eV. Of that relaxation, 0.09 eV is the correction for the cell's size, mostly for the ions' polarisation beyond it. The motion and its forces are only those within the cell. By the forces that set off that motion, the phonons' mean energy is 23 meV, and so the Huang–Rhys factor is 20. That makes the band 0.24 eV wide at half its height in the cold, and 0.37 eV at 300 K. The two states' parabolas cross 0.58 eV up, which is the classical barrier to capture without light. Any error in HSE06's gap passes into these energies. Stiff modes rule the phonons' mean energy, so the Huang–Rhys factor is a lower bound. In our tests of an earlier version of this method in GaN, emission peaks were 0.15 to 0.9 eV too low, or 4 to 26% of its gap.", "That near the valence-band top, and at so high a charge, (+4/+2) may not lie in the gap at all, given the error of the correction for the cell's size.", "The size correction reaches 2.3 eV in the first supercell, so the energy at a charge of +4 is less sure. The level (+4/+2) lies inside r²SCAN's own valence band, and would leave the gap if it moved with that edge to HSE06's. The charge +1 is stable by only 0.01 eV, which is within this method's error, so it may not be stable at all. Its structure at a charge of +4 isn't described here, and may differ by bonds that are broken or made. HSE06 often makes so wide a gap too narrow, by a few tenths of an eV or, in the widest, by over 2 eV, so levels may lie further from one edge or both than is given, and one just inside the true gap may be missed. The edges' error also passes into the formation energies of charged states, and of those with a shallow or localised carrier.", "The chemical potentials rest on energies at 0 K in r²SCAN+rVV10, by our DFT code, of the elements, the host and any competing phases, each relaxed within its symmetry and searched for lower magnetic states in small cells. Those phases were picked from lists of known and predicted crystals by earlier calculations and learned potentials' estimates, so one may have been missed. Unmeasured cells that seem to be only the host with a little of the guest weren't counted.", "At a charge of +2 it has moved so far that it is really an interstitial beside a vacancy."], "on HSE06": ["Our DFT code then relaxed the perfect cell and seven of the defect's structures in HSE06, on the same lattice but without dispersion forces. The perfect cell's atoms hardly moved. The valence-band top and the gap of 2.75 eV are HSE06's by our DFT code for the crystal's own cell, whose atoms were relaxed likewise, but on a k-mesh and with its symmetry kept. That hardly changed the gap.", "At each structure's end our DFT code searched for a lower electronic state, with the net spin free. The atoms were held in that search, so it can miss a state that is lower only once they have moved. For the states that count it found none more than 0.03 eV lower.", "With r²SCAN+rVV10, VASP also relaxed the states that are stable or nearly so in a larger supercell, of 96 atoms whose images lie 15.8 Å apart, and corrected them likewise. That changed their energies by −0.12 eV at +4, −0.12 eV at +3, +0.03 eV at +2, −0.02 eV at +1, −0.01 eV at 0, 0.00 eV at −1 and −0.01 eV at −2. HSE06 wasn't run in that cell, and its energies at those charges are given the same changes. Any other charge takes the change of the nearest one that was repeated.", "As the Fermi level rises through the gap, the defect's charge goes from +4 to +2, then 0, then −1, then −2. (+4/+2) lies 0.33 eV above the valence-band top and 2.42 eV below the conduction-band bottom. It takes more than one electron at once (negative U), and there the charge +3 lies 0.19 eV higher. (+2/0) lies 0.83 eV above the valence-band top and 1.93 eV below the conduction-band bottom. It takes more than one electron at once, but there the charge +1 lies 0.04 eV higher, so near that a negative U isn't shown. (0/−1) lies 1.47 eV above the valence-band top and 1.29 eV below the conduction-band bottom. (−1/−2) lies 2.21 eV above the valence-band top and 0.54 eV below the conduction-band bottom.", "Counting from the valence-band top, the study from r²SCAN+rVV10's energies, in the same gap, has (+4/+2) at 0.26 eV; (+2/+1) at 0.71 eV; (+1/0) at 0.73 eV; (0/−1) at 1.47 eV; (−1/−2) at 2.25 eV.", "At a charge of −2, it has 3 Mg at 2.52 Å and 1 Cd at 2.53 Å, where Te had 3 Mg at 2.79 Å and 1 Cd at 2.83 Å, and lies 0.3 Å off the site. At a charge of −1, with one unpaired electron and 55% of the atoms' spin on one Ge, it has 1 Cd at 2.57 Å and 3 Mg at 2.58 to 2.64 Å, where Te had 3 Mg at 2.79 Å and 1 Cd at 2.83 Å. At a charge of 0, with two unpaired electrons and 56% of the atoms' spin on one Ge, it has 1 Cd at 2.63 Å and 3 Mg at 2.74 to 2.84 Å, where Te had 3 Mg at 2.79 Å and 1 Cd at 2.83 Å. At a charge of +2, it has 1 Cd at 2.56 Å, 2 Te at 2.77 Å and 1 Mg at 3.04 Å, where Te had 3 Mg at 2.79 Å and 1 Cd at 2.83 Å (of which 2 Mg are now 5.02 to 5.13 Å away), and lies 2.3 Å off the site, and one Cd atom has moved 1.3 Å off its site. At a charge of +4, it has 3 Te at 2.77 Å, where Te had 3 Mg at 2.79 Å and 1 Cd at 2.83 Å (of which 3 Mg are now 3.58 to 3.70 Å away and 1 Cd is now 5.82 Å away), and lies 2.4 Å off the site, and 3 Mg atoms have moved 0.8 Å away from the defect's site.", "The defect's own relaxation in HSE06 gained 0.02 eV at +4, 0.01 eV at +3, 0.01 eV at +2, 0.02 eV at +1, 0.01 eV at 0, 0.00 eV at −1 and 0.00 eV at −2.", "At a charge of −1 the defect can capture a hole from the valence-band top, which frees 1.47 eV. The atoms then move, by 6.1 amu^½ Å in mass-weighted distance, and give 0.51 eV to phonons, so the emission peaks at 0.96 eV. Of that relaxation, 0.09 eV is the correction for the cell's size, mostly for the ions' polarisation beyond it. The motion and its forces are only those within the cell. By the forces that set off that motion, the phonons' mean energy is 24 meV, and so the Huang–Rhys factor is 21. That makes the band 0.26 eV wide at half its height in the cold, and 0.40 eV at 300 K. The two states' parabolas cross 0.45 eV up, which is the classical barrier to capture without light. Any error in HSE06's gap passes into these energies. Stiff modes rule the phonons' mean energy, so the Huang–Rhys factor is a lower bound. This hybrid's light, as it's calculated here, wasn't checked against measurement.", "HSE06 often makes so wide a gap too narrow, by a few tenths of an eV or, in the widest, by over 2 eV, so levels may lie further from one edge or both than is given, and one just inside the true gap may be missed.", "At a charge of +2 and +4 it has moved so far that it is really an interstitial beside a vacancy."], "on DD-RSH-CAM": ["Our DFT code then relaxed the perfect cell and seven of the defect's structures in DD-RSH-CAM, on the same lattice but without dispersion forces. The perfect cell's atoms moved by up to 0.01 Å, which gained 0.00 eV, and the defect's structures were given the same moves beforehand. The valence-band top and the gap of 3.36 eV are DD-RSH-CAM's by our DFT code for the crystal's own cell, whose atoms were relaxed likewise, but on a k-mesh and with its symmetry kept. That narrowed the gap by 0.01 eV. DD-RSH-CAM's share of exact exchange falls from 100% at short range to 18% at long range, which is the inverse of the crystal's electronic permittivity, and is half way between at 0.4 Å.", "At each structure's end our DFT code searched for a lower electronic state, with the net spin free. The atoms were held in that search, so it can miss a state that is lower only once they have moved. For the states that count it found none more than 0.03 eV lower.", "With r²SCAN+rVV10, VASP also relaxed the states that are stable or nearly so in a larger supercell, of 96 atoms whose images lie 15.8 Å apart, and corrected them likewise. That changed their energies by −0.12 eV at +4, −0.12 eV at +3, +0.03 eV at +2, −0.02 eV at +1, −0.01 eV at 0, 0.00 eV at −1 and −0.01 eV at −2. DD-RSH-CAM wasn't run in that cell, and its energies at those charges are given the same changes. Any other charge takes the change of the nearest one that was repeated.", "As the Fermi level rises through the gap, the defect's charge goes from +4 to +2, then +1, then 0, then −1, then −2. (+4/+2) lies 0.64 eV above the valence-band top and 2.71 eV below the conduction-band bottom. It takes more than one electron at once (negative U), and there the charge +3 lies 0.19 eV higher. (+2/+1) lies 1.10 eV above the valence-band top and 2.25 eV below the conduction-band bottom. (+1/0) lies 1.12 eV above the valence-band top and 2.23 eV below the conduction-band bottom. (0/−1) lies 1.80 eV above the valence-band top and 1.55 eV below the conduction-band bottom. (−1/−2) lies 2.56 eV above the valence-band top and 0.80 eV below the conduction-band bottom.", "Counting from the valence-band top, the study from r²SCAN+rVV10's energies, in HSE06's gap of 2.8 eV, has (+4/+2) at 0.26 eV; (+2/+1) at 0.71 eV; (+1/0) at 0.73 eV; (0/−1) at 1.47 eV; (−1/−2) at 2.25 eV. That puts (+4/+2) 2.49 eV, (+2/+1) 2.04 eV, (+1/0) 2.03 eV, (0/−1) 1.28 eV and (−1/−2) 0.51 eV below HSE06's conduction-band bottom.", "At a charge of −2, it has 3 Mg at 2.52 Å and 1 Cd at 2.55 Å, where Te had 3 Mg at 2.78 Å and 1 Cd at 2.84 Å. At a charge of −1, with one unpaired electron and 56% of the atoms' spin on one Ge, it has 3 Mg at 2.58 to 2.64 Å and 1 Cd at 2.59 Å, where Te had 3 Mg at 2.78 Å and 1 Cd at 2.84 Å. At a charge of 0, with two unpaired electrons and 56% of the atoms' spin on one Ge, it has 1 Cd at 2.65 Å and 3 Mg at 2.75 to 2.84 Å, where Te had 3 Mg at 2.78 Å and 1 Cd at 2.84 Å. At a charge of +1, with three unpaired electrons and 59% of the atoms' spin on one Ge, it has 1 Cd at 2.91 Å and 3 Mg at 2.96 Å, where Te had 3 Mg at 2.78 Å and 1 Cd at 2.84 Å. At a charge of +2, it has 1 Cd at 2.57 Å, 2 Te at 2.76 Å and 1 Mg at 3.04 Å, where Te had 3 Mg at 2.78 Å and 1 Cd at 2.84 Å (of which 2 Mg are now 5.03 to 5.13 Å away), and lies 2.3 Å off the site, and one Cd atom has moved 1.3 Å off its site.", "The defect's own relaxation in DD-RSH-CAM gained 0.02 eV at +4, 0.02 eV at +3, 0.01 eV at +2, 0.03 eV at +1, 0.01 eV at 0, 0.01 eV at −1 and 0.01 eV at −2.", "At a charge of −1 the defect can capture a hole from the valence-band top, which frees 1.80 eV. The atoms then move, by 5.9 amu^½ Å in mass-weighted distance, and give 0.51 eV to phonons, so the emission peaks at 1.29 eV. Of that relaxation, 0.09 eV is the correction for the cell's size, mostly for the ions' polarisation beyond it. The motion and its forces are only those within the cell. By the forces that set off that motion, the phonons' mean energy is 24 meV, and so the Huang–Rhys factor is 21. That makes the band 0.26 eV wide at half its height in the cold, and 0.40 eV at 300 K. The two states' parabolas cross 0.81 eV up, which is the classical barrier to capture without light. Any error in DD-RSH-CAM's gap passes into these energies. Stiff modes rule the phonons' mean energy, so the Huang–Rhys factor is a lower bound. This hybrid's light, as it's calculated here, wasn't checked against measurement.", "The charge +1 is stable by only 0.01 eV, which is within this method's error, so it may not be stable at all.", "At a charge of +2 it has moved so far that it is really an interstitial beside a vacancy."]}, "run_times": ["HSE06 single point, with a search for lower states, in our DFT code, 2 runs (48 atoms): 160 to 415 s each on 8 vCPUs (AMD EPYC).", "HSE06 relaxation, with a search for lower states, in our DFT code, 8 runs (48 atoms): 78 to 943 s each on 8 vCPUs (AMD EPYC, Intel Xeon).", "HSE06 band edges of the host in our DFT code (8 atoms): 6 s on 16 vCPUs (AMD EPYC).", "HSE06 relaxation of the host's own cell in our DFT code (8 atoms): 12 s on 8 vCPUs (Intel Xeon).", "HSE06 band edges of the host in our DFT code (8 atoms): 13 s on 8 vCPUs (Intel Xeon).", "DD-RSH-CAM single point, with a search for lower states, in our DFT code, 2 runs (48 atoms): 216 to 624 s each on 8 vCPUs (AMD EPYC).", "DD-RSH-CAM relaxation, with a search for lower states, in our DFT code, 8 runs (48 atoms): 153 to 1,456 s each on 8 vCPUs (AMD EPYC, Intel Xeon).", "DD-RSH-CAM band edges of the host in our DFT code (8 atoms): 9 s on 16 vCPUs (AMD EPYC).", "DD-RSH-CAM relaxation of the host's own cell in our DFT code (8 atoms): 51 s on 8 vCPUs (Intel Xeon).", "DD-RSH-CAM band edges of the host in our DFT code (8 atoms): 52 s on 8 vCPUs (Intel Xeon).", "HSE06 single point of a reference in our DFT code, 2 runs (2 to 3 atoms): 16 to 22 s each on 8 vCPUs (AMD EPYC).", "r²SCAN+rVV10 single point, with a search for lower states, in our DFT code, 7 runs (48 atoms): 40 to 187 s each on 8 vCPUs (AMD EPYC, Intel Xeon).", "r²SCAN+rVV10 single point of a reference in our DFT code, 2 runs (2 to 3 atoms): 8 to 12 s each on 8 vCPUs (AMD EPYC, Intel Xeon).", "G₀W₀ of the host in our DFT code (8 atoms): 9 s on 16 vCPUs (AMD EPYC).", "G₀W₀ of a doped supercell in our DFT code, 3 runs (48 atoms): 82 to 175 s each on 16 vCPUs (AMD EPYC, Intel Xeon)."]}